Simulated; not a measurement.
{"formula": "C16H8O10V2", "space_group": "I4_122", "property": "magnetocrystalline anisotropy and orbital moments", "method": {"name": "r²SCAN with spin–orbit coupling, in the projected form, by second variation, without the spins' canting", "program": "dft", "known_error": "Our tests hardly cover such a crystal, and so don't give its error. r²SCAN has no unique form for spins that can tilt. On 60 random magnets with small cells, in the DFT code but with older PAW data and coarser k-meshes, the spin–orbit part in its multicollinear form, which we trust less, differed from the projected form's by a median of 21%, and had the other sign for 6."}, "notes": ["These values belong to the calculated collinear order, which may well not be the real one, and another order would have others.", "The anisotropy is for 0 K, and includes the dipolar energy. We haven't tested the orbital moments against measurements.", "The remaining notes are on the crystal's structure and ground state.", "Without a U, the gap in r²SCAN+rVV10 of a compound with moments on an open d shell can be several times too narrow.", "r²SCAN+rVV10 can choose the wrong magnetic order, or give one to a crystal that really has none."], "caution": "Some of these results are doubtful; see the notes after them.", "structure": {"cell": {"a": 15.106, "c": 12.076}, "sites": [["V", "8e", 0.1896, 0.8104, 0], ["H", "8c", 0, 0, 0.1165], ["H", "8f", 0.6874, 0.25, 0.125], ["H", "16g", 0.0664, 0.6258, 0.8276], ["C", "8c", 0, 0, 0.2061], ["C", "8c", 0, 0, 0.439], ["C", "16g", 0.0382, 0.5695, 0.8703], ["C", "16g", 0.0403, 0.5684, 0.9856], ["C", "16g", 0.0886, 0.64, 0.0449], ["O", "8f", 0.7512, 0.25, 0.125], ["O", "16g", 0.103, 0.7108, -0.0078], ["O", "16g", 0.1138, 0.6234, 0.1423]], "relaxed_in": "r²SCAN+rVV10", "starting_structure": "a measured one from the Crystallography Open Database"}, "values": {"anisotropy_constant_MJ_per_m3": -0.0003, "anisotropy_energy_meV_per_magnetic_atom": -0.0006, "easy_plane_at_right_angles_to": "c", "direction_is_clear_of_the_known_error": false, "orbital_moments_μB": {"spins along c": {"V": -0.032}, "spins along a": {"V": -0.026}}}, "ground_state": {"method": "r²SCAN+rVV10", "program": "dft", "energy_above_hull_meV_per_atom": 175, "magnetic_order": "antiferromagnetic"}, "notes_on_the_results": {"notes": ["In the calculated order, spins are opposed in all of the V–V pairs at 3.53 Å. The real crystal's pattern can be another.", "These values may be far off, even in sign, since it is an insulator whose V has 2 of one spin's d orbitals, and none of the other's, over 80% full.", "Spin–orbit coupling is added to the collinear state by second variation. In r²SCAN the spin moments within atomic spheres are V ±1.47 μB. Without spin–orbit coupling, and on a rough k-mesh, the gap is about 1.1 eV.", "The spins come out lying in the plane at right angles to c. Along c they cost 0.0006 meV per magnetic atom more, so K = −0.0003 MJ/m³. K is less than semilocal functionals usually miss by in an insulator, so which direction is easier isn't settled.", "In meV per magnetic atom, the energy along a less that along c is made of +0.0068 from spin–orbit coupling in second variation and −0.0074 from the dipolar fields between the atoms (without a sample's shape). Half the change in each element's spin–orbit energy is V +0.0058, H +0.0000, C +0.0003, O +0.0009. That splits what two elements cause together equally between them, and would add up to the first part if second order were exact.", "Orbital moments are means over a site's atoms, projected on orthogonalised (Löwdin) atomic orbitals, in second variation, and positive where parallel to the atom's spin.", "The dipolar part is summed over the spin density of the run without spin–orbit coupling. It leaves out each atom's field on itself, taking an atom to be all the points that lie nearest to it. With touching spheres as the atoms, it would be −0.0087 meV per magnetic atom, in place of −0.0074.", "In its projected form, r²SCAN sees the spin density only along the direction that is being tested, so a tilt of the spins away from that direction has no exchange field. Symmetry lets the spins cant when they lie along some of these directions. The projected form leaves out the energy of that canting, which can exceed the whole anisotropy, and reverse its sign. Second variation in the multicollinear form, which includes canting but can also give an ion a false anisotropy, above all one of spin ½, would make the whole energy along a less that along c −0.0236 meV per magnetic atom, in place of −0.0006.", "The finest k-mesh has 64 points, with a smearing of 0.05 eV. The directions are compared by their free energies at that smearing. The PAW data and the cutoff, of 594 eV, are the defaults of the DFT code."]}, "run_times": {"this_property": ["r²SCAN single point (72 atoms, 2×2×2 k-mesh, spin-polarised): 48 s on 16 vCPUs (Intel Xeon).", "NumPy and SciPy, dipolar sum over the spin density: 2.1 min on 16 vCPUs (Intel Xeon).", "r²SCAN single point with force-theorem magnetic anisotropy, continued from the converged state, 3 runs (72 atoms, 2×2×2 k-mesh, spin-polarised): from 1.9 min to 7.1 min (4×4×4 k-mesh for the non-self-consistent bands) on 16 vCPUs (Intel Xeon), summing to 16 min.", "Together these used 5.0 vCPU-hours."]}}